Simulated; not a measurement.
{"formula": "Al2Te5", "space_group": "C2/m", "property": "surface energy and band edges", "of": {"face": "(2 0 -1)", "termination": "Te, with Te at 0.39 Å and Al at 1.04 Å beneath it as cut"}, "method": {"name": "r²SCAN+rVV10 on a slab, with HSE06 for the band edges that are marked so", "program": "dft", "known_error": "In our tests on ten faces, ionisation energies were on average 0.4 eV off in HSE06 and 0.8 in r²SCAN, and up to 1.1 and 1.7 too low (MgO), and seven faces' affinities 0.3 and 0.4 eV off on average, and up to 0.9 and 1.2; the surface energy is untested."}, "notes": ["Layers, chains or molecules can stay where the learned potential left them, with forces under the limit, so the outer atoms' moves are unsure.", "The cut breaks no bond between nearest neighbours.", "The slab is bare and stoichiometric. A learned potential (PET-OMat) chose its cut and starting positions, from which r²SCAN+rVV10 relaxed it, with its middle held. A reconstruction may have been missed.", "The values leave out spin–orbit coupling.", "The remaining notes are on the crystal's structure and ground state.", "Without spin–orbit coupling, a narrow gap in r²SCAN+rVV10 of a compound of Sb, Te, Hg or Tl can be too wide as well as too narrow."], "values": {"surface_energy_J_per_m2": 0.14, "cleavage_energy_meV_per_A2": 18.1, "ionisation_energy_eV": 4.98, "electron_affinity_eV": 3.8, "ionisation_energy_hse06_eV": 5.12, "electron_affinity_hse06_eV": 3.69, "gap_at_face_eV": 1.17, "tensile_surface_stress_averaged_over_directions_N_per_m": 0.0, "outer_atoms_move_out_from_slab_middle_A": {"Te": -0.02}}, "structure": {"cell": {"a": 13.705, "b": 4.168, "c": 9.945, "beta": 126.79}, "sites": [["Al", "4i", 0.3726, 0, 0.5972], ["Te", "2a", 0, 0, 0], ["Te", "4i", 0.182, 0, 0.607], ["Te", "4i", 0.4116, 0, 0.1242]], "relaxed_in": "r²SCAN+rVV10", "starting_structure": "a calculated one from the Materials Project", "slab": {"atoms": 21, "thickness_A": 20.4, "surface_cell": {"a": 4.17, "b": 8.28, "gamma": 75.4}}}, "ground_state": {"method": "r²SCAN+rVV10", "program": "dft", "energy_above_hull_meV_per_atom": 0, "magnetic_order": "none"}, "run_times": {"this_property": ["The learned potential PET-OMat, first guess at the structure, which DFT may not use (7 atoms): 13 s on 4 vCPUs (AMD EPYC).", "The learned potential PET-OMat, screening and relaxations of candidate slabs, 3 runs (at most 128 atoms): from 39 s (1 face) to 4.5 min (14 faces) on 16 vCPUs, summing to 6.3 min.", "r²SCAN+rVV10 relaxation in a fixed cell, 6 runs (cell with vacuum): from 12 s (14 atoms, 8 k-points, 4 steps) to 52 s (70 atoms, 4 k-points, 5 steps) on 16 vCPUs (AMD EPYC), summing to 2.9 min.", "r²SCAN+rVV10 single point, 4 runs: from 8 s (7 atoms, 60 k-points) to 16 s (14 atoms, 15 k-points, cell with vacuum) on 4 vCPUs (AMD EPYC), summing to 47 s.", "r²SCAN+rVV10 single point, 8 runs: from 7 s (14 atoms, 36 k-points) to 43 s (70 atoms, 6 k-points, cell with vacuum) on 16 vCPUs (AMD EPYC), summing to 2.6 min.", "r²SCAN+rVV10 single point with band energies, 3 runs (cell with vacuum): from 25 s (21 atoms, 15 k-points, bands at 35 k-points) to 2.6 min (70 atoms, 6 k-points, bands at 17 k-points) on 16 vCPUs (AMD EPYC), summing to 3.8 min.", "r²SCAN+rVV10 single point with band energies, 2 runs (7 atoms, bands at 1 k-point): 6 s (36 k-points) and 7 s (81 k-points) on 4 vCPUs (AMD EPYC).", "HSE06 single point with band energies (7 atoms, 81 k-points, bands at 8 k-points): 24 s on 16 vCPUs (AMD EPYC).", "HSE06 single point, 3 runs (cell with vacuum): from 18 s (14 atoms, 6 k-points) to 2.1 min (42 atoms, 4 k-points) on 16 vCPUs (AMD EPYC), summing to 3.3 min.", "Together these used 5.2 vCPU-hours.", "These runs were for 3 cuts of its faces together."]}}